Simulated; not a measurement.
{"material": "amorphous Ga₀.₉In₀.₁O₁.₅ on Si", "family": "amorphous insulators on silicon, germanium and other cubic channels", "design": {"channel": "Si", "host": "Ga", "guest": "In", "share": 0.1, "nitrogen": 0}, "what": "one cell of amorphous Ga₀.₉In₀.₁O₁.₅", "formula": "Ga45In5O75", "method": "Quenched from the melt with the learned potential PET-MAD, which also gave the vibrations, and relaxed with its cell in r²SCAN (our DFT code). The gap with vibrations is from one snapshot, so its difference from the gap at rest is noisy. A gap is at Γ. It passes over one filled level for every 20 anions, and up to as many empty ones that are spread over fewer than ten atoms. The optical permittivity is from r²SCAN in VASP.", "check_against_measurements": {"summary": "This method failed its check, against internal photoemission from one group on 12 channels and photoemission from seven groups on silicon. Between channels, a change in the insulator's conduction edge over the channel's valence edge was 0.68 eV off (root mean square), where 0.5 was allowed and predicting no change gives 0.70. A change of insulator was 0.69 eV off for electrons, against 0.64, and 0.87 for holes, against 0.92. Without silica, both were about twice as far off as predicting no change. Against internal photoemission, the conduction edges of insulators other than silica lay 0.5 eV too low on silicon, on average, and 0.5 eV too high on germanium. Barriers for holes were 0.7 eV too high on average, and Al₂O₃'s and HfO₂'s on silicon 0.9 to 2.3 eV too high. Nine of the alloy channels weren't compared, SiGe among them. The channel's gap, which the barrier for electrons subtracts, is unchecked, as are the density, the permittivity and the bonds.", "properties": {}}, "caveats": ["By our own rule, a cell is partly crystallised if its cations' strongest Bragg peak is over half a perfect crystal's. Glassy ones have 0.15 to 0.4 of it, and some lie between.", "The hybrid's gaps of these glasses can miss those of real films by about 2 eV either way. Silica's is 9.9 eV against a measured 8.9 (Afanas'ev and Stesmans, 2000)."], "quench_ps": 15.0, "partly_crystallised": false, "density_g_cm3": 5.121, "optical_permittivity_zz": 3.475, "gap_ev": {"r2scan": 2.41, "hse06": 3.544, "dielectric_dependent_pbe0": 4.656, "dielectric_dependent_pbe0_with_vibrations": 4.367}, "cations": {"Ga": {"anions_around": 4.444, "median_bond_angstrom": 1.877}, "In": {"anions_around": 5.8, "median_bond_angstrom": 2.162}}, "largest_force_left_ev_angstrom": 0.051, "structure_from_learned_potential": {"lattice_angstrom": [[11.677, 0.0, 0.0], [0.0, 11.677, 0.0], [0.0, 0.0, 11.677]], "sites_fractional": [["In", 0.6517, 0.8633, 0.1356], ["O", 0.0637, 0.199, 0.4316], ["O", 0.3191, 0.3579, 0.2992], ["O", 0.8806, 0.4629, 0.2217], ["O", 0.4147, 0.4827, 0.0399], ["O", 0.8692, 0.6384, 0.5302], ["O", 0.0144, 0.6671, 0.6897], ["Ga", 0.5157, 0.0566, 0.5525], ["O", 0.3756, 0.9898, 0.6841], ["O", 0.9179, 0.0616, 0.5625], ["O", 0.3867, 0.5299, 0.4812], ["O", 0.0301, 0.9371, 0.1734], ["O", 0.0097, 0.8672, 0.5802], ["O", 0.1231, 0.9705, 0.3868], ["Ga", 0.1126, 0.3797, 0.6348], ["O", 0.6088, 0.9784, 0.6598], ["Ga", 0.9912, 0.1025, 0.9016], ["Ga", 0.1477, 0.0181, 0.2344], ["In", 0.5642, 0.3347, 0.6466], ["Ga", 0.7181, 0.977, 0.3701], ["O", 0.0684, 0.3679, 0.2613], ["Ga", 0.0582, 0.2571, 0.13], ["Ga", 0.9262, 0.2104, 0.5083], ["Ga", 0.3589, 0.7731, 0.8767], ["Ga", 0.3836, 0.0903, 0.3205], ["In", 0.7288, 0.0975, 0.762], ["Ga", 0.6585, 0.8363, 0.6101], ["O", 0.1523, 0.6722, 0.4616], ["O", 0.6104, 0.6056, 0.9045], ["Ga", 0.7458, 0.5186, 0.9163], ["Ga", 0.9696, 0.9409, 0.4412], ["Ga", 0.8465, 0.8916, 0.9414], ["O", 0.8077, 0.517, 0.7688], ["O", 0.6068, 0.8754, 0.3156], ["Ga", 0.5342, 0.6443, 0.292], ["In", 0.8652, 0.3422, 0.7573], ["Ga", 0.7817, 0.571, 0.1623], ["O", 0.8263, 0.948, 0.7773], ["O", 0.7673, 0.3645, 0.9365], ["O", 0.8361, 0.8593, 0.1265], ["Ga", 0.5258, 0.5975, 0.0414], ["O", 0.286, 0.1709, 0.4134], ["Ga", 0.958, 0.9686, 0.6895], ["O", 0.9611, 0.3298, 0.6014], ["Ga", 0.8626, 0.3113, 0.2671], ["O", 0.1099, 0.5987, 0.9212], ["Ga", 0.3738, 0.0108, 0.0569], ["O", 0.6919, 0.8507, 0.9529], ["O", 0.258, 0.3173, 0.6726], ["O", 0.8701, 0.0054, 0.3366], ["Ga", 0.1751, 0.2952, 0.3574], ["Ga", 0.4793, 0.968, 0.7973], ["O", 0.3543, 0.9359, 0.9192], ["Ga", 0.0191, 0.7151, 0.5239], ["Ga", 0.6496, 0.2359, 0.3738], ["O", 0.3695, 0.171, 0.0164], ["O", 0.7181, 0.0393, 0.1969], ["O", 0.5638, 0.3428, 0.4563], ["O", 0.3878, 0.7063, 0.02], ["Ga", 0.1556, 0.6585, 0.7649], ["O", 0.1635, 0.1743, 0.2142], ["O", 0.0657, 0.9979, 0.8041], ["Ga", 0.9823, 0.6728, 0.9926], ["Ga", 0.3128, 0.1687, 0.6697], ["O", 0.2144, 0.5309, 0.1358], ["O", 0.5135, 0.5073, 0.6652], ["O", 0.7238, 0.7348, 0.7138], ["O", 0.9557, 0.7894, 0.3805], ["Ga", 0.858, 0.6406, 0.6892], ["Ga", 0.0962, 0.4339, 0.9168], ["O", 0.5112, 0.1725, 0.2779], ["O", 0.5206, 0.7717, 0.5548], ["O", 0.6454, 0.0942, 0.4539], ["O", 0.3131, 0.6084, 0.8414], ["O", 0.0178, 0.6627, 0.1489], ["Ga", 0.6384, 0.7492, 0.8485], ["O", 0.4116, 0.7259, 0.3381], ["O", 0.6289, 0.6185, 0.4232], ["Ga", 0.5926, 0.1205, 0.1523], ["O", 0.0372, 0.3986, 0.7823], ["Ga", 0.3474, 0.4579, 0.1822], ["O", 0.0282, 0.4015, 0.0507], ["O", 0.274, 0.1259, 0.818], ["Ga", 0.0462, 0.5021, 0.179], ["O", 0.9185, 0.1948, 0.1724], ["O", 0.7998, 0.6859, 0.2652], ["O", 0.2046, 0.5347, 0.6663], ["Ga", 0.2419, 0.2228, 0.9327], ["O", 0.9531, 0.7883, 0.9001], ["Ga", 0.4399, 0.4097, 0.3899], ["O", 0.3093, 0.9994, 0.2049], ["O", 0.591, 0.6927, 0.1516], ["Ga", 0.9436, 0.7884, 0.2234], ["O", 0.8405, 0.6014, 0.0139], ["O", 0.1639, 0.4078, 0.4798], ["Ga", 0.4928, 0.2131, 0.9169], ["O", 0.4998, 0.8083, 0.8041], ["O", 0.4586, 0.1904, 0.608], ["O", 0.8905, 0.1733, 0.806], ["O", 0.7515, 0.8511, 0.4851], ["O", 0.6582, 0.4939, 0.0944], ["O", 0.8878, 0.0344, 0.9993], ["O", 0.426, 0.9862, 0.4399], ["O", 0.8131, 0.2639, 0.41], ["Ga", 0.4779, 0.8416, 0.4086], ["Ga", 0.7763, 0.7022, 0.4191], ["O", 0.7049, 0.2896, 0.2247], ["Ga", 0.6915, 0.3414, 0.0737], ["Ga", 0.2291, 0.5494, 0.5041], ["O", 0.5664, 0.0884, 0.8505], ["Ga", 0.2235, 0.9731, 0.7595], ["O", 0.2283, 0.805, 0.7822], ["O", 0.0966, 0.1871, 0.9841], ["O", 0.4751, 0.3264, 0.8126], ["Ga", 0.5152, 0.6098, 0.5437], ["O", 0.5233, 0.9898, 0.0944], ["O", 0.5912, 0.2289, 0.0381], ["In", 0.3498, 0.4496, 0.7619], ["Ga", 0.8842, 0.0273, 0.1661], ["Ga", 0.2838, 0.5815, 0.9991], ["O", 0.716, 0.2584, 0.6831], ["O", 0.4818, 0.498, 0.2625], ["Ga", 0.1668, 0.088, 0.4776], ["O", 0.1863, 0.0757, 0.6269], ["O", 0.2458, 0.3809, 0.915]]}, "structure_after_r2scan": {"lattice_angstrom": [[11.465, -0.096, 0.274], [-0.096, 11.684, 0.09], [0.274, 0.09, 11.895]], "sites_fractional": [["In", 0.6525, 0.8647, 0.1387], ["O", 0.0564, 0.1956, 0.4441], ["O", 0.3105, 0.3637, 0.304], ["O", 0.8766, 0.4614, 0.2129], ["O", 0.4187, 0.4791, 0.0447], ["O", 0.8706, 0.6408, 0.5312], ["O", 0.0126, 0.6844, 0.6889], ["Ga", 0.5015, 0.0457, 0.5586], ["O", 0.3815, 0.9793, 0.6841], ["O", 0.8797, 0.0828, 0.5976], ["O", 0.3853, 0.5253, 0.4843], ["O", 0.0342, 0.9381, 0.1778], ["O", 0.0018, 0.882, 0.5656], ["O", 0.1296, 0.9736, 0.381], ["Ga", 0.1072, 0.3835, 0.6369], ["O", 0.6103, 0.9755, 0.654], ["Ga", 0.9907, 0.1057, 0.8977], ["Ga", 0.1532, 0.022, 0.2302], ["In", 0.5634, 0.3308, 0.6389], ["Ga", 0.7134, 0.9752, 0.3713], ["O", 0.0533, 0.3628, 0.2682], ["Ga", 0.0623, 0.25, 0.1246], ["Ga", 0.912, 0.2185, 0.5187], ["Ga", 0.3594, 0.7722, 0.8801], ["Ga", 0.3838, 0.0884, 0.3221], ["In", 0.7387, 0.0945, 0.7368], ["Ga", 0.6513, 0.8313, 0.6078], ["O", 0.1611, 0.6833, 0.4697], ["O", 0.6122, 0.6082, 0.9079], ["Ga", 0.749, 0.5248, 0.9209], ["Ga", 0.9742, 0.9308, 0.4196], ["Ga", 0.8523, 0.8939, 0.9348], ["O", 0.8126, 0.5223, 0.774], ["O", 0.6022, 0.8721, 0.3176], ["Ga", 0.5341, 0.6453, 0.2962], ["In", 0.8587, 0.344, 0.7658], ["Ga", 0.7784, 0.5719, 0.1626], ["O", 0.8269, 0.9418, 0.7811], ["O", 0.7756, 0.372, 0.9402], ["O", 0.8374, 0.8596, 0.1371], ["Ga", 0.5279, 0.5998, 0.0461], ["O", 0.2833, 0.174, 0.4096], ["Ga", 0.956, 0.9733, 0.6848], ["O", 0.9534, 0.3394, 0.6053], ["Ga", 0.8711, 0.3094, 0.2683], ["O", 0.1048, 0.5933, 0.9149], ["Ga", 0.3823, 0.012, 0.055], ["O", 0.6988, 0.8417, 0.9601], ["O", 0.2554, 0.3241, 0.6695], ["O", 0.8704, 0.0095, 0.3427], ["Ga", 0.1648, 0.2981, 0.3621], ["Ga", 0.4817, 0.9698, 0.7986], ["O", 0.3593, 0.9345, 0.924], ["Ga", 0.0211, 0.7225, 0.5256], ["Ga", 0.6465, 0.2323, 0.3718], ["O", 0.3748, 0.1685, 0.0061], ["O", 0.7202, 0.0386, 0.2029], ["O", 0.5601, 0.3416, 0.452], ["O", 0.3874, 0.7011, 0.0193], ["Ga", 0.1516, 0.6625, 0.7657], ["O", 0.1665, 0.1787, 0.2123], ["O", 0.0627, 0.0017, 0.7958], ["Ga", 0.9872, 0.6754, 0.9937], ["Ga", 0.3053, 0.1774, 0.666], ["O", 0.2122, 0.5255, 0.1345], ["O", 0.5143, 0.5039, 0.6613], ["O", 0.7207, 0.7358, 0.7111], ["O", 0.9615, 0.7807, 0.3736], ["Ga", 0.855, 0.6442, 0.6867], ["Ga", 0.095, 0.4295, 0.9147], ["O", 0.5124, 0.1732, 0.2759], ["O", 0.5118, 0.7675, 0.5548], ["O", 0.6357, 0.0903, 0.4519], ["O", 0.3185, 0.6075, 0.8419], ["O", 0.022, 0.6598, 0.1453], ["Ga", 0.6422, 0.7533, 0.851], ["O", 0.4057, 0.7212, 0.3428], ["O", 0.6281, 0.6157, 0.4228], ["Ga", 0.6007, 0.1233, 0.1521], ["O", 0.0369, 0.3895, 0.7864], ["Ga", 0.3466, 0.4606, 0.1866], ["O", 0.0351, 0.394, 0.0535], ["O", 0.2737, 0.124, 0.8109], ["Ga", 0.0433, 0.4967, 0.1766], ["O", 0.9204, 0.1889, 0.1731], ["O", 0.8014, 0.6797, 0.2676], ["O", 0.2014, 0.5403, 0.6689], ["Ga", 0.25, 0.2212, 0.9261], ["O", 0.9711, 0.7976, 0.9095], ["Ga", 0.4356, 0.4077, 0.3901], ["O", 0.3155, 0.0029, 0.2035], ["O", 0.591, 0.6928, 0.1544], ["Ga", 0.945, 0.7817, 0.2193], ["O", 0.8411, 0.6075, 0.0157], ["O", 0.157, 0.4135, 0.4821], ["Ga", 0.5081, 0.2143, 0.9121], ["O", 0.5047, 0.8104, 0.8062], ["O", 0.4549, 0.1873, 0.6043], ["O", 0.8817, 0.177, 0.8188], ["O", 0.7477, 0.8455, 0.4805], ["O", 0.6569, 0.4936, 0.0957], ["O", 0.894, 0.0295, 0.0019], ["O", 0.4156, 0.9825, 0.4413], ["O", 0.8101, 0.265, 0.41], ["Ga", 0.4686, 0.8383, 0.4114], ["Ga", 0.7786, 0.6987, 0.419], ["O", 0.7096, 0.2851, 0.2232], ["Ga", 0.6977, 0.3428, 0.0774], ["Ga", 0.2271, 0.5538, 0.5071], ["O", 0.5742, 0.0893, 0.8417], ["Ga", 0.2237, 0.9715, 0.7551], ["O", 0.2289, 0.8054, 0.7883], ["O", 0.1007, 0.1825, 0.9804], ["O", 0.4747, 0.3227, 0.8073], ["Ga", 0.5124, 0.6067, 0.5423], ["O", 0.5324, 0.9934, 0.092], ["O", 0.5991, 0.2294, 0.0353], ["In", 0.3517, 0.4523, 0.758], ["Ga", 0.8872, 0.0236, 0.1653], ["Ga", 0.2901, 0.5696, 0.9956], ["O", 0.7174, 0.2648, 0.68], ["O", 0.4805, 0.4999, 0.2645], ["Ga", 0.165, 0.0862, 0.4772], ["O", 0.1918, 0.0711, 0.6217], ["O", 0.2493, 0.3813, 0.9111]]}, "run_times": ["r²SCAN and HSE06 on the channel's crystal in our DFT code (8 atoms): 26 s on 16 vCPUs (Intel Xeon).", "melt, quench and vibrations of the glass with PET-MAD, 6 runs (125 atoms): 2,489 to 2,679 s each on 4 vCPUs (AMD EPYC).", "r²SCAN relaxation of the glass in our DFT code, 6 runs (125 atoms): 216 to 1,384 s each on 16 vCPUs (AMD EPYC, Intel Xeon).", "levels of the glass in our DFT code, once with HSE06 and twice with dielectric-dependent PBE0, 6 runs (125 atoms): 397 to 1,315 s each on 16 vCPUs (AMD EPYC, Intel Xeon).", "melt and quench of the insulator on the channel with PET-MAD, 10 runs (239 atoms): 764 to 2,021 s each on 16 vCPUs (AMD EPYC, Intel Xeon).", "r²SCAN relaxation of the stack in our DFT code, 10 runs (239 atoms): 159 to 320 s each on 16 vCPUs (AMD EPYC, Intel Xeon)."]}